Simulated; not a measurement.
{"formula": "Ba4Ir3TaO12", "space_group": "R-3m", "property": "spin–orbit splittings at the band edges", "method": {"name": "r²SCAN with spin–orbit coupling", "program": "dft", "known_error": "In our tests on 11 semiconductors with no atom heavier than tellurium, r²SCAN's split-off energies were typically 5% under the measured ones (in Carrier and Wei, arXiv:cond-mat/0403409), while its gaps are usually too narrow, and its spin splittings have had only one test against measurement (Sakano et al., arXiv:1205.3005)."}, "notes": ["The bands, and so the gap, were made self-consistent with spin–orbit coupling, with no atom moved.", "The crystal has an inversion, which with time reversal keeps every level twofold, so no band's spins are split.", "Coordinates of k are in the reciprocal axes of the conventional cell."], "caution": "The crystal's structure or ground state is in some doubt; see the notes after the results.", "values": {"r²SCAN_gap_without_the_coupling_eV": 0.36, "r²SCAN_gap_with_the_coupling_eV": 0.44, "valence_top_at": "zone-boundary point k = (0, 0.5, 1)", "conduction_bottom_at": "Γ", "valence_spin_splitting_meV": 0, "valence_spin_splitting_coefficient_α_eV_Å": 0, "conduction_spin_splitting_meV": 0, "conduction_spin_splitting_coefficient_α_eV_Å": 0}, "structure": {"cell": {"a": 5.784, "c": 28.613}, "sites": [["Ba", "6c", 0, 0, 0.2145], ["Ba", "6c", 0, 0, 0.3706], ["Ir", "3a", 0, 0, 0], ["Ir", "6c", 0, 0, 0.0877], ["Ta", "3b", 0, 0, 0.5], ["O", "18h", 0.1598, 0.8402, 0.9563], ["O", "18h", 0.1632, 0.8368, 0.5394]], "relaxed_in": "r²SCAN", "starting_structure": "a guess, made by putting other elements into another crystal's structure, and relaxing or resizing it with learned potentials"}, "ground_state": {"method": "r²SCAN", "program": "dft", "energy_above_hull_meV_per_atom": 0, "magnetic_order": "none"}, "notes_on_the_results": {"notes": ["Without the coupling, neither edge is a threefold level that lies clear of the other bands, so no split-off energy is given.", "The remaining notes are on the crystal's structure and ground state.", "In r²SCAN, a gap as narrow as this crystal's is often half the real one, or less."]}, "run_times": {"this_property": ["r²SCAN+SOC single point with band energies (20 atoms, 64 k-points, with a search for the band edges over many further k-points): 23 s on 16 vCPUs (AMD EPYC)."]}}